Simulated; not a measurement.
{"formula": "BaCrSn2F8", "space_group": "P-1", "property": "Bader charges", "method": {"name": "r²SCAN+U+rVV10 (U = 1 eV on Cr), with Bader's analysis of the density", "program": "our DFT code", "known_error": "In our tests on over 100 crystals, our DFT code's and VASP's mean charges of an element differed by 0.01 e in the median, and by about 0.3 e at most, in perchlorates, where our DFT code's match a calculation with all the electrons."}, "notes": ["A Bader charge is not an oxidation state: in a salt it's usually smaller, and in an alloy it also counts how the atoms share the space.", "Our own script averages the atoms' charges, and gives any maximum of the density on a bond between two like atoms of a non-metal or metalloid to those atoms.", "The values leave out spin–orbit coupling.", "The remaining notes are on the crystal's structure and ground state.", "In our tests on five chlorides and bromides, the gap in r²SCAN with a U was up to 1.5 eV too narrow. We have tested no fluoride, whose gap may be several eV too narrow.", "r²SCAN+U+rVV10 can choose the wrong magnetic order, or give one to a crystal that really has none."], "caution": "The crystal's structure or ground state is in some doubt; see the notes after the results.", "structure": {"cell": {"a": 4.199, "b": 6.333, "c": 7.556, "alpha": 79.88, "beta": 68.04, "gamma": 87.25}, "sites": [["Ba", "1a", 0, 0, 0], ["Cr", "1b", 0, 0, 0.5], ["Sn", "2i", 0.3545, 0.4952, 0.2651], ["F", "2i", 0.2227, 0.8522, 0.6679], ["F", "2i", 0.1153, 0.404, 0.8117], ["F", "2i", 0.2984, 0.8655, 0.2792], ["F", "2i", 0.5243, 0.7009, -0.0297]], "relaxed_in": "r²SCAN+U+rVV10 (U = 1 eV on Cr)", "starting_structure": "a calculated one from the Alexandria database"}, "values": {"mean_charges_e": {"Ba": 1.75, "Cr": 1.53, "Sn": 1.59, "F": -0.81}, "mean_basin_volumes_Å3": {"Ba": 22.0, "Cr": 12.8, "Sn": 20.6, "F": 13.4}}, "ground_state": {"method": "r²SCAN+U+rVV10", "program": "our DFT code", "energy_above_hull_meV_per_atom": 72, "magnetic_order": "antiferromagnetic"}, "notes_on_the_results": {"notes": ["The remaining notes are on the crystal's structure and ground state.", "The crystal's relaxation moved far from the starting structure.", "The crystal's strongest bonds, judged by their lengths, formed layers before its relaxation, and now form a three-dimensional network."]}, "run_times": {"this_property": ["Our DFT code, r²SCAN+U+rVV10 single point with Bader charges (24 atoms, 120 k-points, spin-polarised): 48 s on 16 vCPUs (AMD EPYC)."]}}